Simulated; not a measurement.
{"formula": "LaCo4Si4", "space_group": "I4/m", "property": "Bader charges", "method": {"name": "r²SCAN, with Bader's analysis of the density", "program": "our DFT code", "known_error": "In our tests on over 100 crystals, our DFT code's and VASP's mean charges of an element differed by 0.01 e in the median, and by about 0.3 e at most, in perchlorates, where our DFT code's match a calculation with all the electrons."}, "notes": ["A Bader charge is not an oxidation state: in a salt it's usually smaller, and in an alloy it also counts how the atoms share the space.", "Our own script averages the atoms' charges, and gives any maximum of the density on a bond between two like atoms of a non-metal or metalloid to those atoms.", "Electrons between the atoms, as in an electride, count as an atom's unless the density has a maximum there.", "The remaining notes are on the crystal's structure and ground state.", "r²SCAN puts the magnetic metals Cr, Fe and Co too low in energy beside many of their compounds, so one that has been made can seem unstable, most of all where that element is among its competing phases.", "r²SCAN can give a metal moments that are too large, or that the real one lacks, and can choose the wrong order."], "caution": "The crystal's structure or ground state is in some doubt; see the notes after the results.", "structure": {"cell": {"a": 7.863, "c": 4.144}, "sites": [["La", "2a", 0, 0, 0], ["Co", "8h", 0.1135, 0.3934, 0], ["Si", "8h", 0.21, 0.6635, 0]], "relaxed_in": "r²SCAN", "starting_structure": "a calculated one from the Alexandria database"}, "values": {"mean_charges_e": {"La": 1.48, "Co": -0.57, "Si": 0.2}, "mean_basin_volumes_Å3": {"La": 21.4, "Co": 12.7, "Si": 14.0}}, "ground_state": {"method": "r²SCAN", "program": "our DFT code", "energy_above_hull_meV_per_atom": 72, "magnetic_order": "antiferromagnetic", "kind_of_order_is_decided_in_this_method": false}, "notes_on_the_results": {"notes": ["The remaining notes are on the crystal's structure and ground state.", "The magnetic order is undecided, since the lowest states are too close to rank with confidence.", "In its magnetic order, a distortion strains the crystal by up to 0.3%, which is averaged out in the structure that is given."]}, "run_times": {"this_property": ["Our DFT code, r²SCAN single point with Bader charges (18 atoms, 384 k-points, spin-polarised): 53 s on 16 vCPUs (AMD EPYC)."]}}